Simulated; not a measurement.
{"formula": "V6Mn5Si", "space_group": "Immm", "property": "relaxed structure and formation energy", "method": {"name": "r²SCAN", "program": "dft", "known_error": "On magnetic metals in our tests, it missed measured formation enthalpies by 0.08 eV per atom and volumes by 2% on average. Its competing phases and elements may have used any of our builds. Put on one zero, their energies agreed within 0.13 meV per atom in nine of ten, but about one magnetic run in fifty ended in another state."}, "notes": ["A learned potential took the relaxation's first steps, and DFT finished it. No distortion of lower symmetry was looked for, except any that an order of spins or orbitals brings, so the crystal may be unstable against one.", "The hull is built from a list of measured and predicted phases of these elements, in the same method. Most of those were relaxed by a learned potential and then loosely by DFT, which in a few left the potential's cell as it was.", "In our tests the cohesive energies of 22 transition metals missed by 0.4 eV per atom on average, and a compound carries its elements' errors in proportion.", "The states at the Fermi level are averaged over about 0.1 eV.", "A label such as V1 counts that element's sites, in the structure's order.", "The formation energy is relative to bcc V, antiferromagnetic δ-Mn (lower in r²SCAN than its usual form) and diamond Si.", "Our list of phases has no other structure of this formula, so none was compared.", "r²SCAN can give a metal moments that are too large, or that the real one lacks, and can choose the wrong order.", "r²SCAN's large moments on V made several metals' volumes over 5% too large in our tests."], "structure": {"cell": {"a": 4.211, "b": 5.979, "c": 12.678}, "sites": [["V", "4g", 0, 0.2458, 0], ["V", "8l", 0, 0.2514, 0.3323], ["Mn", "2b", 0, 0.5, 0.5], ["Mn", "4i", 0, 0, 0.1677], ["Mn", "4j", 0.5, 0, 0.3363], ["Si", "2c", 0.5, 0.5, 0]], "relaxed_in": "r²SCAN", "before_relaxation": {"source": "a calculated one from the Alexandria database", "space_group": "Immm", "cell": {"a": 4.063, "b": 5.819, "c": 12.196}, "sites": [["V", "4g", 0, 0.2389, 0], ["V", "8l", 0, 0.2547, 0.3304], ["Mn", "2b", 0, 0.5, 0.5], ["Mn", "4i", 0, 0, 0.1684], ["Mn", "4j", 0.5, 0, 0.3375], ["Si", "2c", 0.5, 0.5, 0]]}}, "values": {"formation_energy_eV_per_atom": -0.257, "energy_above_hull_meV_per_atom": 55, "cohesive_energy_eV_per_atom": 4.33, "band_gap_eV": 0.0, "states_at_fermi_level_per_eV_per_atom": 0.62, "unenhanced_sommerfeld_coefficient_mJ_per_K2_per_mol_of_atoms": 1.47, "density_g_per_cm3": 6.33, "volume_Å3_per_atom": 13.3, "magnetic_order": "ferrimagnetic", "kind_of_order_is_decided_in_this_method": true, "net_moment_μB_per_formula_unit": 0.66, "dimensions_of_bonding": 3, "is_polar": false, "nearest_neighbours_Å": {"V–Mn": 2.57, "V–Si": 2.6}, "neighbours": {"V1": "6 Mn (4 at 2.57 and 2 at 2.58 Å), 2 Si at 2.60 Å and 6 V (1 at 2.94, 4 at 2.99 and 1 at 3.04 Å)", "V2": "7 Mn at 2.57 to 2.60 Å, 1 Si at 2.60 Å and 6 V at 2.96 to 3.01 Å", "Mn1": "8 V (4 at 2.57 and 4 at 2.59 Å), 2 Si at 2.99 Å and 4 Mn at 2.99 Å", "Mn2": "8 V (2 at 2.57 and 6 at 2.58 Å) and 6 Mn (4 at 2.99 and 2 at 3.00 Å)", "Mn3": "8 V (2 at 2.57, 4 at 2.59 and 2 at 2.60 Å), 2 Si at 2.96 Å and 4 Mn (2 at 2.99 and 2 at 3.00 Å)", "Si": "8 V at 2.60 Å and 6 Mn (4 at 2.96 and 2 at 2.99 Å)"}, "lowest_mixture_of_other_formulas": [{"formula": "VMn", "space_group": "Pm-3m", "share_of_atoms": 0.556, "formation_energy_eV_per_atom": -0.224, "structure_is_from": "the Materials Project"}, {"formula": "V5MnSi2", "space_group": "P-4m2", "share_of_atoms": 0.222, "formation_energy_eV_per_atom": -0.513, "structure_is_by_analogy": true}, {"formula": "V3Mn4Si", "space_group": "R-3m", "share_of_atoms": 0.222, "formation_energy_eV_per_atom": -0.331, "structure_is_by_analogy": true}], "energy_above_that_mixture_meV_per_atom": 55}, "run_times": {"relaxation_and_ground_state": ["The learned potential PET-OMat, first guess at the structure, which DFT may not use (12 atoms): 5 s on 4 vCPUs (AMD EPYC).", "r²SCAN single point (12 atoms, 64 k-points, spin-polarised): 50 s on 4 vCPUs (Intel Xeon).", "r²SCAN single point (12 atoms, 243 k-points, spin-polarised, light settings): 28 s on 16 vCPUs (Intel Xeon).", "r²SCAN relaxation, 3 runs (7 steps): from 18 s (12 atoms, 243 k-points) to 45 s (24 atoms, 150 k-points, spin-polarised) on 16 vCPUs (Intel Xeon), summing to 82 s.", "r²SCAN single point, 2 runs (12 atoms): 13 s (320 k-points, light settings) and 20 s (576 k-points) on 4 vCPUs (Intel Xeon).", "r²SCAN single point, 80 runs (spin-polarised): from 7 s to 46 s (both of those: 12 atoms, 320 k-points, light settings) on 16 vCPUs, summing to 28 min.", "r²SCAN single point with band energies (12 atoms, 540 k-points, bands at 233 k-points, spin-polarised): 24 s on 16 vCPUs (Intel Xeon).", "Together these used 8.2 vCPU-hours."]}}